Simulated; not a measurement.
{"formula": "Zr3GeB", "space_group": "Cmcm", "property": "electric field gradients and quadrupole couplings", "method": {"name": "r²SCAN", "program": "dft", "known_error": "In our tests on 74 crystals, 83 quadrupole couplings of various elements lay typically 10% from the measured ones, and within 25% four times in five, though small ones can be far off."}, "notes": ["The gradients are for atoms at rest. Vzz is the tensor's principal value of largest size. A coupling is the size of eQVzz/h, for the isotope's tabulated quadrupole moment Q (Stone, IAEA, INDC(NDS)-0833, 2021). A site's number counts its element's sites in the structure's order."], "caution": "Some of these results are doubtful; see the notes after them.", "structure": {"cell": {"a": 3.645, "b": 11.016, "c": 9.12}, "sites": [["Zr", "4c", 0, 0.0581, 0.25], ["Zr", "8f", 0, 0.3634, 0.0504], ["Ge", "4c", 0, 0.7554, 0.25], ["B", "4a", 0, 0, 0]], "relaxed_in": "r²SCAN", "starting_structure": "a calculated one from the Open Quantum Materials Database"}, "values": {"sites": {"Zr1": {"Vzz_1e21_V_per_m2": -13.6, "asymmetry": 0.56, "isotope": "91Zr", "quadrupole_coupling_size_MHz": 58.0, "highest_NQR_line_MHz": 16.5}, "Zr2": {"Vzz_1e21_V_per_m2": 5.79, "asymmetry": 0.06, "isotope": "91Zr", "quadrupole_coupling_size_MHz": 24.7, "highest_NQR_line_MHz": 7.39}, "Ge": {"Vzz_1e21_V_per_m2": 2.12, "asymmetry": 0.2, "isotope": "73Ge", "quadrupole_coupling_size_MHz": 10.0, "highest_NQR_line_MHz": 1.67}, "B": {"Vzz_1e21_V_per_m2": 0.4, "asymmetry": 0.15, "Vzz_axis": "at 61° to its shortest bond (to Zr)", "isotope": "11B", "quadrupole_coupling_size_MHz": 0.39, "highest_NQR_line_MHz": 0.196}}}, "ground_state": {"method": "r²SCAN", "program": "dft", "energy_above_hull_meV_per_atom": 85, "magnetic_order": "none"}, "notes_on_the_results": {"notes": ["By Löwdin's projections, B's p orbital along the axis of Vzz holds 0.90 electrons, and the two across it 0.92 each on average. These counts move charge from anions to cations, so they compare only between sites with like neighbours, and to about 0.03 electron. In our tests an imbalance of under 0.2 electron followed the gradient poorly.", "At Zr1, Zr2 and Ge, a coarser mesh of k-points may change the gradient by up to a quarter, or by 0.04 × 10²¹ V/m² where it is small."]}, "run_times": {"this_property": ["r²SCAN single point with electric field gradients, 2 runs (10 atoms): 15 s (960 k-points) and 33 s (2,304 k-points) on 16 vCPUs (Intel Xeon).", "r²SCAN single point (10 atoms, 576 k-points): 54 s on 4 vCPUs (Intel Xeon).", "Together these used 16 vCPU-minutes."]}}